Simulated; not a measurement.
{"formula": "C30H22N2", "space_group": "P-1", "property": "orbital make-up of the electronic states", "method": {"name": "r²SCAN+rVV10, with Löwdin's projections of the states", "program": "our DFT code", "known_error": "In our tests on 61 crystals, our DFT code and VASP agreed within 0.05 eV on a centre and 1 point on a share nine times in ten, but another choice of orbitals often changes a share by 10 to 60% of itself, and typically moves a centre by 0.1 eV, or by 0.3 for an early metal's d and 0.7 for a metal's p."}, "notes": ["Our DFT code projects the states on free atoms' orbitals, made orthogonal by Löwdin's method, and our own script averages over energy, so counts and shares are approximate.", "A shell's centre is the mean energy of the middle 80% of its filled states, over all its element's atoms, and its marks are the means around their 10% and 90% points. Its count includes its share of the bonds, so a formally empty shell has one too.", "Energies are from the valence-band top, and states are counted down to −12 eV. A shell may have gaps between its marks, so its centre is a mean and needn't be a level. Weight in a distant band can pull a mark far out, and the centre too.", "The shares of the highest filled and the lowest empty state are means over any states that are degenerate with them. Those within 0.3 eV can differ, since a flatter band nearby can outweigh that state.", "The rest of the states lies in shells that aren't named, such as most elements' outer s, or in no orbital, as between the atoms.", "The remaining notes are on the crystal's structure and ground state.", "In a crystal of molecules, the gap in r²SCAN+rVV10 was typically 35 to 45% narrower than by G₀W₀ in our tests."], "caution": "Some of these results are doubtful; see the notes after them.", "structure": {"cell": {"a": 5.947, "b": 7.132, "c": 11.895, "alpha": 96.2, "beta": 95.4, "gamma": 97.66}, "sites": [["C", "2i", 0.0318, 0.25, 0.4712], ["C", "2i", 0.0506, 0.0459, 0.0527], ["C", "2i", 0.0511, 0.9252, 0.7517], ["C", "2i", 0.1556, 0.0673, 0.3121], ["C", "2i", 0.1963, 0.1553, 0.4236], ["C", "2i", 0.1668, 0.6054, 0.1392], ["C", "2i", 0.1749, 0.7445, 0.5928], ["C", "2i", 0.2196, 0.5605, 0.2487], ["C", "2i", 0.2173, 0.8314, 0.7044], ["C", "2i", 0.2533, 0.162, 0.0381], ["C", "2i", 0.274, 0.1373, 0.9219], ["C", "2i", 0.3325, 0.703, 0.084], ["C", "2i", 0.392, 0.29, 0.7531], ["C", "2i", 0.4416, 0.6114, 0.3015], ["C", "2i", 0.4445, 0.2398, 0.8625], ["H", "2i", -0.0053, 0.5659, 0.0968], ["H", "2i", 0.0618, 0.3184, 0.5581], ["H", "2i", 0.0904, 0.4834, 0.2915], ["H", "2i", 0.28, -0.0108, 0.2745], ["H", "2i", 0.2191, 0.2532, 0.712], ["H", "2i", 0.3548, 0.1454, 0.4743], ["H", "2i", 0.3026, 0.6698, 0.5559], ["H", "2i", 0.289, 0.7405, -0.0005], ["H", "2i", 0.3659, 0.262, 0.0998], ["H", "2i", 0.376, 0.8249, 0.7557], ["H", "2i", 0.4861, 0.5723, 0.3855], ["N", "2i", 0.0869, 0.0094, 0.8664]], "relaxed_in": "r²SCAN+rVV10", "starting_structure": "a measured one from the Crystallography Open Database"}, "values": {"filled_shells": {"C 2p": {"electrons_per_atom": 2.8, "centre_eV": -5.67, "lower_mark_eV": -10.0, "upper_mark_eV": -2.1}, "H 1s": {"electrons_per_atom": 0.7, "centre_eV": -6.9, "lower_mark_eV": -10.6, "upper_mark_eV": -4.3}, "N 2p": {"electrons_per_atom": 3.0, "centre_eV": -6.27, "lower_mark_eV": -10.5, "upper_mark_eV": -1.2}}, "shares_within_0.3_eV_of_the_valence_band_top_percent": {"C 2p": 98, "N 2p": 1, "the rest": 1}, "shares_within_0.3_eV_of_the_conduction_band_bottom_percent": {"C 2p": 89, "N 2p": 5, "H 1s": 1, "the rest": 5}, "shares_of_the_highest_filled_state_percent": {"C 2p": 98, "N 2p": 1, "the rest": 1}, "shares_of_the_lowest_empty_state_percent": {"C 2p": 90, "N 2p": 4, "H 1s": 1, "the rest": 5}}, "ground_state": {"method": "r²SCAN+rVV10", "program": "our DFT code", "energy_above_hull_meV_per_atom": 187, "magnetic_order": "none"}, "notes_on_the_results": {"notes": ["What a shell has below the lowest energy that is counted, as in the 2s bands of N, O and F, is left out, so its count can be short. That limit may run through a band here, so the marks and centres of H 1s and N 2p may depend on it.", "The remaining notes are on the crystal's structure and ground state.", "Its volume ends 8% smaller than in the measured structure from which it began. The calculation leaves out thermal and zero-point expansion."]}, "run_times": {"this_property": ["Our DFT code, r²SCAN+rVV10 single point with density of states (54 atoms, 60 k-points, 400-point k-mesh for the density of states): 2.2 min on 16 vCPUs (AMD EPYC)."]}}